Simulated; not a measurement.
{"formula": "Ta1.5Zr1.5AlC2", "space_group": "P6_3/mmc", "property": "random alloy", "of": {"alloy": "(Ta1-xZrx)3AlC2", "x": 0.5}, "method": {"name": "r²SCAN on a special quasirandom cell of 48 atoms, at 0 K and without the entropy of mixing", "program": "The DFT code, and icet 4.0 for the arrangement", "known_error": "We have no test on such alloys, and in our tests on eight alloys of two metals, the mixing energy missed the measured or fitted one by 17 meV per atom on average, and by 48 in Cu–Au."}, "notes": ["Neither end member was found to have moments, and the cell was calculated without spin.", "The distances are means over each shared site's 3 or 6 nearest atoms.", "Ta is spread evenly over 2 kinds of site, though real atoms may prefer one."], "structure": {"cell": {"a": 3.228, "c": 19.219}, "sites": [[{"Ta": 0.5, "Zr": 0.5}, "2a", 0, 0, 0], [{"Ta": 0.5, "Zr": 0.5}, "4f", "1/3", "2/3", 0.1326], ["Al", "2b", 0, 0, 0.25], ["C", "4f", "1/3", "2/3", 0.5706]], "relaxed_in": "r²SCAN", "starting_structure": "one between the relaxed Ta3AlC2 and Zr3AlC2, both begun in the structure of Ta3AlC2, which is a measured one from the Crystallography Open Database"}, "values": {"mixing_energy_meV_per_atom": 1.0, "interaction_parameter_eV_per_shared_site": 0.008, "formation_energy_eV_per_atom": -0.753, "density_g_per_cm3": 8.79, "volume_Å3_per_atom": 14.46, "volume_above_vegards_law_percent": -0.7, "mean_nearest_neighbour_distances_Å": {"Ta–C": 2.22, "Zr–C": 2.3}}, "ground_state": {"method": "r²SCAN", "program": "dft", "energy_above_hull_meV_per_atom": 43}, "notes_on_the_results": {"notes": ["Among measured and predicted phases the hull is of Zr2TaC3 (C2/m), ZrAl2 (P6_3/mmc) and Ta2C (P-3m1), and lies 42 meV per atom below the end members in this structure, from which the mixing energy is taken.", "The mixing energy takes the end members on the cell's own k-points, and would be 1.1 meV per atom with them on their usual meshes. In our tests on small cells of metals, the k-points left errors of up to 4 meV per atom in the mixing energy.", "The structure is the supercell's average, in Ta3AlC2's symmetry, and the atoms lie up to 0.22 Å from its sites. A learned potential took the relaxation's first steps, and DFT finished it.", "The formation energy is relative to bcc Ta, ω-Zr (lower in r²SCAN than its usual form), fcc Al and graphite."]}, "run_times": {"this_property": ["r²SCAN single point, 12 runs (12 atoms): from 5 s (288 k-points, light settings) to 60 s (640 k-points) on 4 vCPUs, summing to 4.2 min.", "r²SCAN single point (48 atoms, 160 k-points): 3.2 min on 16 vCPUs (AMD EPYC).", "r²SCAN relaxation, 2 runs (12 atoms): 14 s (288 k-points, 6 steps) and 41 s (768 k-points, 5 steps) on 4 vCPUs (Intel Xeon).", "r²SCAN relaxation, 2 runs: 9 s (12 atoms, 242 k-points, 4 steps) and 2.2 min (48 atoms, 60 k-points, 5 steps) on 16 vCPUs (AMD EPYC).", "r²SCAN single point with band energies, 4 runs (12 atoms, 338 k-points): from 12 s (bands at 29 k-points) to 60 s (bands at 153 k-points) on 4 vCPUs, summing to 2.0 min.", "r²SCAN single point with band energies (12 atoms, 288 k-points, bands at 138 k-points): 11 s on 16 vCPUs (AMD EPYC).", "r²SCAN single point with density of states (12 atoms, 200 k-points, 1,600-point k-mesh for the density of states): 25 s on 4 vCPUs (Intel Xeon Platinum 8488C).", "r²SCAN+SOC single point with density of states (12 atoms, 200 k-points, 1,600-point k-mesh for the density of states): 2.8 min on 4 vCPUs (Intel Xeon 6975P-C).", "r²SCAN+SOC single point with band energies (12 atoms, 200 k-points, bands at 10 k-points): 20 s on 4 vCPUs (Intel Xeon 6975P-C).", "The learned potential PET-MAD, first guess at the structure, which DFT may not use (12 atoms): 9 s on 4 vCPUs (AMD EPYC).", "The learned potential PET-MAD, relaxations of the shaken end members, with the choice of their supercell (48 atoms): 35 s on 4 vCPUs (AMD EPYC).", "icet and the learned potential PET-MAD, search for a special quasirandom structure, and its relaxation to start DFT from (48 atoms): 38 s on 4 vCPUs (AMD EPYC).", "Together these used 2.3 vCPU-hours.", "Of these, the runs added for a random alloy's supercell (methods run: r²SCAN, a learned potential) used 2.1 vCPU-hours.", "A calculation may also rest on runs that weren't added for it.", "Its runs, timed or not, include those on its pure end members."]}}